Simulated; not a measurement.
{"molecule": "PbOF2", "what": "The cross section and rate for the ionisation of difluorooxolead by electrons, with its polarisability, in the gas", "formula": "F2OPb", "about": "Each species is calculated as one molecule in vacuum, in its lowest form found. Molecules are chosen to fill series, and some have never been made.", "series": ["The ions of MOF2, in the gas", "The ions of PbOFₙ, in the gas"], "method": {"structure": "The lowest form found of the neutral, a singlet, from starts that the learned potential OrbMol-v2 proposed. It was relaxed in ωB97X-D3(BJ), in PySCF.", "cross_section": "The binary-encounter-Bethe (BEB) model of Kim and Rudd (Phys. Rev. A 50, 3954), a formula with no fitted constant, on the binding and kinetic energies of Hartree–Fock orbitals from PySCF 2.15.1. Those are in def2-TZVP. The level with the largest share (96%) of the orbital that ωB97X-D3(BJ)'s ion lacks is moved to ωB97M-V's vertical ionisation energy, as is any that lies above that, and the others keep Hartree–Fock's energies, which are often too deep. The rates depend strongly on those levels, so they're rougher than the peak. It's the total over all the ions that a collision gives, but leaves out excitation followed by autoionisation. Orbitals of like energies are listed together. Atoms beyond Ne have that basis uncontracted, and SBKJC core potentials, after Huo and Kim (Chem. Phys. Lett. 319, 576). Ionisation from those cores is left out. Pb's 5d shell would add 13% to PbF2's peak.", "on_G₀W₀'s_levels": "The same sum, on ωB97X-D3(BJ)'s orbitals in that basis, with their binding energies from PySCF's G₀W₀ (density-fitted, by analytic continuation), and with no level moved. Each estimates a band of the photoelectron spectrum, without spin–orbit coupling, though beyond about 20 eV a real band often breaks up into satellites. Levels that DFT puts deeper than 40 eV only keep DFT's energies, and are marked so. A level's make-up is Löwdin's, in the free atoms' orbitals.", "dipole_and_polarisability": "ωB97M-V without its VV10 term, in PySCF, with all electrons in x2c-TZVPPall and diffuse functions. The polarisability is the electronic part alone, from the dipole in small static fields."}, "checks_against_measurements": ["On 13 measured peak cross sections of main-group molecules (etchants, CO2 and halides of Si, Ga, Ge and Sn), BEB on Hartree–Fock's levels is off by a mean of 1.54 Å² (20.6%), and it misses the limits that were set beforehand (20% in values, 50% in their differences, and 85% of those with the right sign). Its mean signed error is -9.8%, and its largest is 3.71 Å². Its differences between related molecules are 38% off, and 10 of the 11 that are clearly not zero have the right sign. On those 13, BEB on G₀W₀'s levels is off by 22.7%, and misses the limits too. On 7 more (alcohols, oxides of nitrogen and C2H2), which are too few to judge, the two are off by 12.5% and 20.6%, or 16.1% and 19.5% with a rough value for SiMe4.", "The rates, and the cross sections away from the peak, aren't checked.", "On 240 measured photoelectron bands up to 20 eV, of 50 small closed-shell molecules with no metal (matched in order), G₀W₀ is off by a mean of 0.24 eV (1.6%) and at most 1.0 eV, which passes the limit of 3% that was set beforehand. On 58 measured first bands of closed shells, many with heavy atoms, G₀W₀ is off by a mean of 0.15 eV (1.3%) and at most 0.5 eV, which passes the limit of 3% that was set beforehand. Radicals' aren't checked.", "On 16 measured polarisabilities (of hydrides, halides, three metallocenes and OsO4), ωB97M-V is off by a mean of 0.31 Å³ (3.6%), which passes the limit of 6% that was set beforehand, as do its trends. It had no case like this one, so this counts as unchecked."], "vertical_ionisation_energy_eV": {"ωB97M-V": 11.16, "PBE0-D3(BJ)": 11.06, "r²SCAN-D4": 11.03, "B2GP-PLYP-D3(BJ)": 11.35, "CCSD(T)": 11.37}, "Hartree–Fock_orbitals_[binding_eV,kinetic_eV,electrons]": [[14.0, 53.5, 2], [14.2, 60.6, 4, "moved to the ionisation energy"], [16.5, 83.5, 2], [17.0, 83.0, 2], [17.4, 78.2, 6], [20.2, 52.6, 2], [34.3, 76.4, 2], [41.8, 104.8, 4], [561.0, 794.8, 2], [714.9, 1013.4, 4]], "BEB_cross_section_Å²": {"12 eV": 0.111, "15 eV": 0.569, "20 eV": 1.67, "30 eV": 3.78, "50 eV": 5.84, "70 eV": 6.6, "100 eV": 6.83, "200 eV": 5.96, "500 eV": 3.79, "1000 eV": 2.37}, "its_peak": {"eV": 97, "Å²": 6.83}, "BEB_rate_coefficient_for_Maxwellian_electrons_m³_per_s": {"kT = 2 eV": {"value": 8.3e-17, "with_the_methods'_highest_and_lowest_ionisation_energies": [7.4e-17, 8.9e-17]}, "kT = 3 eV": {"value": 8e-16, "with_the_methods'_highest_and_lowest_ionisation_energies": [7.5e-16, 8.4e-16]}, "kT = 5 eV": {"value": 6.1e-15, "with_the_methods'_highest_and_lowest_ionisation_energies": [5.9e-15, 6.3e-15]}, "kT = 10 eV": {"value": 3.7e-14, "with_the_methods'_highest_and_lowest_ionisation_energies": [3.6e-14, 3.8e-14]}}, "on_G₀W₀'s_levels": {"G₀W₀_levels_[binding_eV,kinetic_eV,electrons,make-up]": [[11.8, 59.9, 4, "90% O 2p"], [13.7, 66.6, 2, "43% O 2p, 43% F 2p"], [14.5, 87.9, 2, "99% F 2p"], [14.8, 84.6, 2, "100% F 2p"], [15.3, 76.5, 6, "89% F 2p"], [18.6, 48.9, 2, "45% F 2p, 38% Pb 6s"], [28.4, 75.3, 2, "83% O 2s"], [35.8, 105.4, 4, "92% F 2s"], [524.0, 793.9, 2, "100% O 1s", "DFT's"], [673.6, 1012.9, 4, "100% F 1s", "DFT's"]], "BEB_cross_section_Å²": {"12 eV": 0.0231, "15 eV": 0.462, "20 eV": 1.92, "30 eV": 4.21, "50 eV": 6.46, "70 eV": 7.26, "100 eV": 7.48, "200 eV": 6.5, "500 eV": 4.12, "1000 eV": 2.58}, "its_peak": {"eV": 96, "Å²": 7.49}, "BEB_rate_coefficient_for_Maxwellian_electrons_m³_per_s": {"kT = 2 eV": 7e-17, "kT = 3 eV": 7.9e-16, "kT = 5 eV": 6.6e-15, "kT = 10 eV": 4.1e-14}, "agreement": "Its first level, at 11.75 eV, is 5% above ωB97M-V's vertical ionisation energy. Its peak is 10% above that on Hartree–Fock's levels, and its rate at kT = 3 eV is 2% below theirs."}, "in_ωB97M-V": {"dipole_moment_D": 0.21, "mean_polarisability_Å³": 6.46}, "atoms_in_ωB97X-D3(BJ)_Å": "Pb 0.000 0.000 0.000; O 0.512 -1.148 -1.415; F -0.183 1.977 0.154; F -0.562 -0.287 1.889", "run_times": ["ωB97X-D3(BJ) relaxations of a neutral species, with its vibrations, and its single points in four functionals and with spin–orbit coupling, and its ions at that structure, its Hartree–Fock orbitals and its dipole in small fields, in PySCF (4 atoms): 366 s on 4 vCPUs (AMD EPYC).", "ωB97X-D3(BJ) single points of a neutral and its cation, with the neutral's Hartree–Fock orbitals and G0W0 levels, in PySCF (4 atoms): 24 s on 4 vCPUs (AMD EPYC)."]}